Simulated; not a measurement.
{"formula": "Ca6Ga2Al", "space_group": "Immm", "property": "electric field gradients and quadrupole couplings", "method": {"name": "r²SCAN", "program": "dft", "known_error": "These runs use the DFT code's usual PAW data, as the ground state did."}, "notes": ["The gradients are for atoms at rest. Vzz is the tensor's principal value of largest size. A coupling is the size of eQVzz/h, for the isotope's tabulated quadrupole moment Q (Stone, IAEA, INDC(NDS)-0833, 2021). A site's number counts its element's sites in the structure's order.", "The gradients are those of the magnetic state, whose order, uneven filling of the orbitals or slight distortion can give a site a gradient or an asymmetry that the structure's symmetry forbids. Where it makes a site's atoms differ, the largest is given. An NQR line leaves out the hyperfine field of that order, which would split it."], "caution": "Some of these results are doubtful; see the notes after them.", "values": {"sites": {"Ca1": {"Vzz_1e21_V_per_m2": 3.3, "asymmetry": 0.86, "isotope": "43Ca", "quadrupole_coupling_size_MHz": 3.25, "highest_NQR_line_MHz": 0.642}, "Ca2": {"Vzz_1e21_V_per_m2": -1.03, "asymmetry": 0.87, "isotope": "43Ca", "quadrupole_coupling_size_MHz": 1.02, "highest_NQR_line_MHz": 0.2}, "Ca3": {"Vzz_1e21_V_per_m2": -3.43, "asymmetry": 0.31, "isotope": "43Ca", "quadrupole_coupling_size_MHz": 3.38, "highest_NQR_line_MHz": 0.718}, "Ga1": {"Vzz_1e21_V_per_m2": 7.97, "asymmetry": 0.07, "isotope": "69Ga", "quadrupole_coupling_size_MHz": 33.0, "highest_NQR_line_MHz": 16.5}, "Ga2": {"Vzz_1e21_V_per_m2": -4.38, "asymmetry": 0.02, "isotope": "69Ga", "quadrupole_coupling_size_MHz": 18.1, "highest_NQR_line_MHz": 9.05}, "Al1": {"Vzz_1e21_V_per_m2": -0.92, "asymmetry": 0.55, "Vzz_axis": "along c", "isotope": "27Al", "quadrupole_coupling_size_MHz": 3.27, "highest_NQR_line_MHz": 0.931}, "Al2": {"Vzz_1e21_V_per_m2": -1.35, "asymmetry": 0.96, "Vzz_axis": "along a", "isotope": "27Al", "quadrupole_coupling_size_MHz": 4.78, "highest_NQR_line_MHz": 1.27}}}, "structure": {"cell": {"a": 9.982, "b": 10.077, "c": 11.087}, "sites": [["Ca", "8l", 0, 0.3124, 0.2517], ["Ca", "8m", 0.1842, 0, 0.1624], ["Ca", "8n", 0.2808, 0.321, 0], ["Ga", "4g", 0, 0.1903, 0], ["Ga", "4i", 0, 0, 0.3846], ["Al", "2b", 0, 0.5, 0.5], ["Al", "2d", 0.5, 0, 0.5]], "relaxed_in": "r²SCAN", "starting_structure": "a calculated one from the Alexandria database"}, "ground_state": {"method": "r²SCAN", "program": "dft", "energy_above_hull_meV_per_atom": 44, "magnetic_order": "ferromagnetic", "kind_of_order_is_decided_in_this_method": false}, "notes_on_the_results": {"notes": ["At Ca1, Ca2, Ca3, Ga1 and Ga2, a coarser mesh of k-points may change the gradient by up to a quarter, or by 0.04 × 10²¹ V/m² where it is small.", "Where the asymmetry is near 1, Vzz's sign and axis say little.", "The remaining notes are on the crystal's structure and ground state.", "The magnetic order is undecided, since no order with opposed spins was tried. DFT often gives a metal weak moments that the real one lacks, so this one's may not be real."]}, "run_times": {"this_property": ["r²SCAN single point with electric field gradients (18 atoms, 7×7×7 k-mesh, spin-polarised): 84 s on 16 vCPUs (Intel Xeon).", "r²SCAN single point with electric field gradients on a coarser k-mesh as a check (18 atoms, 192 k-points, spin-polarised): 39 s on 16 vCPUs (Intel Xeon).", "Together these used 33 vCPU-minutes."]}}